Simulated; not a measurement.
{"formula": "CaRu2Al2B", "space_group": "P4/mmm", "property": "Bader charges", "method": {"name": "r²SCAN, with Bader's analysis of the density", "program": "our DFT code", "known_error": "In our tests on over 100 crystals, our DFT code's and VASP's mean charges of an element differed by 0.01 e in the median, and by about 0.3 e at most, in perchlorates, where our DFT code's match a calculation with all the electrons."}, "notes": ["A Bader charge is not an oxidation state: in a salt it's usually smaller, and in an alloy it also counts how the atoms share the space.", "Our own script averages the atoms' charges, and gives any maximum of the density on a bond between two like atoms of a non-metal or metalloid to those atoms.", "Electrons between the atoms, as in an electride, count as an atom's unless the density has a maximum there."], "values": {"mean_charges_e": {"Ca": 1.4, "Ru": -1.58, "Al": 1.07, "B": -0.36}, "mean_basin_volumes_Å3": {"Ca": 13.7, "Ru": 23.6, "Al": 13.2, "B": 9.7}}, "structure": {"cell": {"a": 4.193, "c": 5.517}, "sites": [["Ca", "1a", 0, 0, 0], ["Ru", "2e", 0, 0.5, 0.5], ["Al", "2h", 0.5, 0.5, 0.2453], ["B", "1b", 0, 0, 0.5]], "relaxed_in": "r²SCAN", "starting_structure": "a calculated one, made by putting other elements into a structure from the Materials Project or the Crystallography Open Database and relaxing it with the learned potential PET-OMat"}, "ground_state": {"method": "r²SCAN", "program": "our DFT code", "energy_above_hull_meV_per_atom": 38, "magnetic_order": "none"}, "run_times": {"this_property": ["Our DFT code, r²SCAN single point with Bader charges (6 atoms, 864 k-points): 19 s on 4 vCPUs (AMD EPYC)."]}}